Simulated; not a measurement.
{"formula": "VAuGa", "space_group": "P4/nmm", "property": "surface energy and work function", "of": {"face": "(1 0 0)", "termination": "VAuGa, with VAuGa at 1.61 Å beneath it as cut"}, "method": {"name": "r²SCAN on a slab", "program": "dft", "known_error": "In our r²SCAN tests on four faces of Fe and Ni, work functions were 0.25 to 1.0 eV too low, and Fe's mean surface energy matched measurement; other magnets' are untested."}, "notes": ["The slab was started in the crystal's magnetic order, and no other was tried at the face.", "The surface stress is rough: in our test on one face of a metal, it went from 0.8 to 1.9 N/m with the mesh and the thickness.", "The moments are sizes, for each element's outermost atoms, however deep those lie. Each is within a sphere whose radius is about 0.4 of its atom's shortest bond, so a change in that bond at the face changes the value by that alone.", "The slab is bare and stoichiometric. A learned potential (PET-OMat) chose its cut and starting positions, from which r²SCAN relaxed it, with its middle held. A reconstruction may have been missed, and no other thickness was tried.", "The values leave out spin–orbit coupling."], "caution": "The crystal's structure or ground state is in some doubt; see the notes after the results.", "values": {"surface_energy_J_per_m2": 1.58, "work_function_eV": 4.02, "tensile_surface_stress_averaged_over_directions_N_per_m": 0.9, "outer_atoms_move_out_from_slab_middle_A": {"V": 0.0, "Au": -0.17, "Ga": -0.01}, "moment_within_spheres_of_topmost_atoms_μB": {"V": 2.18}, "their_moment_within_spheres_in_the_crystal_μB": {"V": 1.36}}, "structure": {"origin_choice": 2, "cell": {"a": 3.209, "c": 9.017}, "sites": [["V", "2c", 0.25, 0.25, 0.0664], ["Au", "2c", 0.25, 0.25, 0.3876], ["Ga", "2c", 0.25, 0.25, 0.7721]], "relaxed_in": "r²SCAN", "starting_structure": "a calculated one from the Alexandria database", "slab": {"atoms": 24, "thickness_A": 12.8, "surface_cell": {"a": 3.21, "b": 9.02, "gamma": 90.0}}}, "ground_state": {"method": "r²SCAN", "program": "dft", "energy_above_hull_meV_per_atom": 40, "magnetic_order": "antiferromagnetic"}, "notes_on_the_results": {"notes": ["The cut breaks 13.8 Au–Au (3.04 to 3.21 Å), 13.8 Au–Ga (2.69 Å), 13.8 V–Ga (2.70 Å) and 13.8 V–V (2.57 to 3.21 Å) bonds per nm², for the two new faces together.", "Another cut of this face gives 1.48 J/m².", "The remaining notes are on the crystal's structure and ground state.", "Only some starts reach its moments, and DFT often gives such a metal moments that the real one lacks, so this one's may not be real.", "Against the structure on which the magnetic orders were first compared, the lowest one's relaxation strains the crystal by up to 1.2%."]}, "run_times": {"this_property": ["The learned potential PET-OMat, first guess at the structure, which DFT may not use (6 atoms): 8 s on 4 vCPUs (AMD EPYC).", "The learned potential PET-OMat, screening and relaxations of candidate slabs, 3 runs (at most 96 atoms): from 32 s (1 face) to 2.1 min (14 faces) on 16 vCPUs, summing to 3.5 min.", "r²SCAN relaxation in a fixed cell, 5 runs (spin-polarised, cell with vacuum): from 16 s (12 atoms, 144 k-points, 5 steps) to 4.5 min (48 atoms, 24 k-points, 5 steps) on 16 vCPUs (Intel Xeon), summing to 13 min.", "r²SCAN single point, 9 runs (spin-polarised): from 25 s (6 atoms, 2,244 k-points) to 3.8 min (48 atoms, 54 k-points, cell with vacuum) on 16 vCPUs, summing to 13 min.", "Together these used 8.0 vCPU-hours.", "These runs were for 5 cuts of its faces together."]}}